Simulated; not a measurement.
{"formula": "RbGaMo2O8", "space_group": "P-3m1", "property": "band gap", "method": {"name": "HSE06, without phonons or spin–orbit coupling, but for the values that name the coupling", "program": "dft"}, "values": {"band_gap_eV": 5.55, "gap_type": "indirect", "valence_top_at": "Γ", "conduction_bottom_at": "M", "least_direct_gap_eV": 5.59, "least_direct_gap_at": "M", "band_gap_with_spin_orbit_eV": 5.54}, "structure": {"cell": {"a": 5.65, "c": 7.484}, "sites": [["Rb", "1a", 0, 0, 0], ["Ga", "1b", 0, 0, 0.5], ["Mo", "2d", "1/3", "2/3", 0.2721], ["O", "2d", "1/3", "2/3", 0.0422], ["O", "6i", 0.1605, 0.8395, 0.345]], "relaxed_in": "r²SCAN", "starting_structure": "a calculated one from the Open Quantum Materials Database"}, "ground_state": {"method": "r²SCAN", "program": "dft", "energy_above_hull_meV_per_atom": 0, "band_gap_eV": 4.48, "magnetic_order": "none"}, "notes_on_the_results": {"notes": ["The gap with spin–orbit coupling is HSE06's, less the 0.01 eV that the coupling takes from the gap in r²SCAN on this structure."], "on_the_method": {"known_error": "In our tests on 35 oxides of early transition metals to which it gave over 4 eV, HSE06's gap was always wider than the measured one, mostly an edge of absorption, by 1.0 eV on average."}}, "run_times": {"this_property": ["HSE06 single point with band energies (12 atoms, 36 k-points, bands at 3 k-points): 15 s on 16 vCPUs (AMD EPYC).", "r²SCAN+SOC single point with band energies (12 atoms, 48 k-points, with a search for the band edges over many further k-points): 9 s on 16 vCPUs (Intel Xeon).", "Together these used 6.4 vCPU-minutes.", "Of these, the runs added for a study of the band edges with spin–orbit coupling (methods run: r²SCAN+SOC) used 2.4 vCPU-minutes.", "A calculation may also rest on runs that weren't added for it."]}}